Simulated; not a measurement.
{"formula": "CaTa4Se8", "space_group": "R-3m", "property": "band gap", "method": {"name": "HSE06, without phonons or spin–orbit coupling", "program": "dft", "known_error": "In our tests HSE06 closed several narrow gaps, of up to 0.3 eV, and an optical one of 0.75 eV. A zero can also be false where the real crystal has a lower symmetry."}, "notes": ["The calculation keeps the crystal's symmetry, so it could miss a gap that needs orbitals or charges to order, or atoms to pair."], "values": {"band_gap_eV": 0.0, "band_gap_with_spin_orbit_eV": null}, "structure": {"cell": {"a": 7.047, "c": 21.794}, "sites": [["Ca", "3a", 0, 0, 0], ["Ta", "3b", 0, 0, 0.5], ["Ta", "9d", 0.5, 0, 0.5], ["Se", "6c", 0, 0, 0.2413], ["Se", "18h", 0.1639, 0.8361, 0.5751]], "relaxed_in": "r²SCAN", "starting_structure": "a calculated one from the Alexandria database"}, "ground_state": {"method": "r²SCAN", "program": "dft", "energy_above_hull_meV_per_atom": 105, "band_gap_eV": 0.0, "band_gap_with_spin_orbit_eV": 0.0, "magnetic_order": "none"}, "notes_on_the_results": {"notes": ["HSE06 with spin–orbit coupling wasn't run, since so plain a metal would have no gap with it either."]}, "run_times": {"this_property": ["HSE06 single point with band energies (13 atoms, 4×4×4 k-mesh, bands at 2 k-points): 89 s on 16 vCPUs (Intel Xeon).", "HSE06 single point (13 atoms, 4×4×4 k-mesh): 46 s on 16 vCPUs (Intel Xeon).", "Together these used 36 vCPU-minutes."]}}